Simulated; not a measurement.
{"formula": "Fe2IrGa", "space_group": "P4/mmm", "property": "plasma frequency and Fermi velocity", "method": {"name": "r²SCAN", "program": "The DFT code and BoltzTraP2 26.3.1", "known_error": "In our tests on 28 metals, its plasma frequencies missed the measured ones by 13% in the median and were mostly too high, most of all in the magnets Fe and FeSn, at 1.7 and 2.6 times the measured."}, "notes": ["BoltzTraP2 interpolated the bands from 336 irreducible k-points. The sums over the Fermi surface are at 300 K, without spin–orbit coupling. The plasma frequency is Drude's, unscreened. All electrons are taken to have one mean free path λ, which isn't calculated. Correlations that make electrons heavier are left out.", "These are the figures of the magnetic order that is given, and can change much with that order.", "The remaining notes are on the crystal's structure and ground state.", "r²SCAN puts the magnetic metals Cr, Fe and Co too low in energy beside many of their compounds, so one that has been made can seem unstable, most of all where that element is among its competing phases.", "r²SCAN can give a metal moments that are too large, or that the real one lacks, and can choose the wrong order."], "caution": "The crystal's structure or ground state is in some doubt; see the notes after the results.", "values": {"plasma_frequency_eV": 4.88, "rms_fermi_velocity_1e5_m_per_s": 5.04, "resistivity_times_mean_free_path_1e-16_ohm_m2": 11.9, "lowest_plasma_frequency_eV": 3.8, "highest_plasma_frequency_eV": 5.34, "resistivity_times_mean_free_path_along_best_axis_1e-16_ohm_m2": 11.1, "resistivity_times_mean_free_path_along_worst_axis_1e-16_ohm_m2": 13.9, "spin_polarisation_of_current_percent": 19}, "structure": {"cell": {"a": 3.67, "c": 3.907}, "sites": [["Fe", "2e", 0, 0.5, 0.5], ["Ir", "1a", 0, 0, 0], ["Ga", "1c", 0.5, 0.5, 0]], "relaxed_in": "r²SCAN", "starting_structure": "a calculated one from the Alexandria database"}, "ground_state": {"method": "r²SCAN", "program": "dft", "energy_above_hull_meV_per_atom": 36, "magnetic_order": "ferromagnetic"}, "notes_on_the_results": {"notes": ["The plasma frequency is 5.34 eV in the ab plane and 3.80 along c, with a root mean square of 4.88.", "The resistivity times λ is 11.1 × 10⁻¹⁶ Ω m² in the ab plane and 13.9 along c, with a harmonic mean of 11.9.", "The mean plasma frequency is 3.77 eV for the majority spin and 3.10 eV for the minority spin, which add in squares. In these sums the two spins have 0.09 and 0.38 states per eV and atom, with root-mean-square velocities of 8.75 and 3.58 × 10⁵ m/s. With one relaxation time, the current's spin polarisation is 19%, in favour of the majority spin.", "The remaining notes are on the crystal's structure and ground state.", "Another structure of this formula, one from OQMD in space group F-43m, lies 15 meV per atom below the crystal."]}, "run_times": {"this_property": ["r²SCAN single point with band energies (4 atoms, 3,888 k-points, bands at 135 k-points, spin-polarised): 27 s on 4 vCPUs (Intel Xeon).", "r²SCAN single point with band energies, 2 runs (4 atoms, 3,888 k-points, spin-polarised): 7 s (bands at 336 k-points) and 19 s (bands at 320 k-points) on 16 vCPUs.", "BoltzTraP2, band interpolation and Boltzmann transport, 2 runs (4 atoms, 8 bands): 18 s (336 irreducible k-points) and 19 s (135 irreducible k-points) on 4 vCPUs (Intel Xeon).", "Together these used 11 vCPU-minutes."]}}